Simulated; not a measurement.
{"series": "Ni adatoms on Ir(111), under strain", "what_changes": "the biaxial strain", "about": "These values are gathered from the members' own records, and the series may have further members that aren't given here. A pair of members is compared in the methods that have both. The methods disagree on it if two put it in opposite orders, each by more than any stated margin, and it's otherwise too close to tell if one is within that margin. Signs are counted likewise. A percentage is null where the mean size is within the margin. Agreement between methods doesn't show that they're right.", "quantities": [{"quantity": "barrier for hopping, in the easiest direction, in eV", "methods_and_checks": [{"for": ["3% of biaxial compression", "1.5% of biaxial compression", "1.5% of biaxial tension", "3% of biaxial tension"], "about": "Plane-wave PAW in the DFT code. Sites and paths were searched on a learned potential that was corrected to each member's first method, and were converged in every semilocal one, while any hybrid's values are single points. A barrier for hopping is the highest saddle on the lowest route that was found from the adatom's lowest site to a copy of it, less that site's energy. On flat faces, mostly of metals, r²SCAN+rVV10's barriers have a median error of 26% against 87 measurements, which misses our mark of 20%. No strained, capped, alloyed or partly covered metal was among them."}, {"for": ["no strain"], "about": "Plane-wave PAW in the DFT code. Sites and paths were searched on a learned potential that was corrected to each member's first method, and were converged in every semilocal one, while any hybrid's values are single points. A barrier for hopping is the highest saddle on the lowest route that was found from the adatom's lowest site to a copy of it, less that site's energy. On flat faces, mostly of metals, r²SCAN+rVV10's barriers have a median error of 26% against 87 measurements, which misses our mark of 20%."}], "members": [{"member": "3% of biaxial compression", "r²SCAN+rVV10": 0.239, "PBEsol": 0.213, "RPBE": 0.194}, {"member": "1.5% of biaxial compression", "r²SCAN+rVV10": 0.246, "PBEsol": 0.212, "RPBE": 0.194}, {"member": "no strain", "note": "Its own record lists a doubt.", "r²SCAN+rVV10": 0.258, "PBEsol": 0.223, "RPBE": 0.198}, {"member": "1.5% of biaxial tension", "note": "Its own record lists a doubt.", "r²SCAN+rVV10": 0.297, "PBEsol": 0.27, "RPBE": 0.235}, {"member": "3% of biaxial tension", "note": "Its own record lists a doubt.", "r²SCAN+rVV10": 0.362, "PBEsol": 0.371, "RPBE": 0.322}], "agreement": {"margin": 0.02, "all methods": {"on_each_member's_sign": {"agree": 5, "disagree": 0}, "on_each_pair's_order": {"agree": 7, "disagree": 0, "too_close_to_tell": 3}}, "PBEsol against r²SCAN+rVV10": {"on_each_member's_sign": {"agree": 5, "disagree": 0}, "on_each_pair's_order": {"agree": 7, "disagree": 0, "too_close_to_tell": 3}, "mean_difference": -0.0226, "mean_absolute_difference_as_percent_of_the_mean_size": 9.3, "mean_absolute_difference_in_changes_between_members_as_percent_of_their_mean_size": 32.3}, "RPBE against r²SCAN+rVV10": {"on_each_member's_sign": {"agree": 5, "disagree": 0}, "on_each_pair's_order": {"agree": 7, "disagree": 0, "too_close_to_tell": 3}, "mean_difference": -0.0518, "mean_absolute_difference_as_percent_of_the_mean_size": 18.5, "mean_absolute_difference_in_changes_between_members_as_percent_of_their_mean_size": 19.9}}}, {"quantity": "adsorption energy, in eV", "methods_and_checks": ["Plane-wave PAW in the DFT code. Sites and paths were searched on a learned potential that was corrected to each member's first method, and were converged in every semilocal one, while any hybrid's values are single points. An adsorption energy is from the clean slab and the free atom, and is negative where the atom binds. Against 26 measured adsorption energies of metal atoms, nearly all on metals, r²SCAN+rVV10's median error is 26% (0.53 eV; always guessing the measured median gives 15%), and it binds too strongly in 21. That misses our mark of 10%."], "members": [{"member": "3% of biaxial compression", "r²SCAN+rVV10": -3.985, "PBEsol": -4.542, "RPBE": -3.471}, {"member": "1.5% of biaxial compression", "r²SCAN+rVV10": -4.037, "PBEsol": -4.592, "RPBE": -3.492}, {"member": "no strain", "note": "Its own record lists a doubt.", "r²SCAN+rVV10": -4.063, "PBEsol": -4.622, "RPBE": -3.512}, {"member": "1.5% of biaxial tension", "note": "Its own record lists a doubt.", "r²SCAN+rVV10": -4.152, "PBEsol": -4.709, "RPBE": -3.589}, {"member": "3% of biaxial tension", "note": "Its own record lists a doubt.", "r²SCAN+rVV10": -4.311, "PBEsol": -4.886, "RPBE": -3.746}], "agreement": {"margin": 0.02, "all methods": {"on_each_member's_sign": {"agree": 5, "disagree": 0}, "on_each_pair's_order": {"agree": 9, "disagree": 0, "too_close_to_tell": 1}}, "PBEsol against r²SCAN+rVV10": {"on_each_member's_sign": {"agree": 5, "disagree": 0}, "on_each_pair's_order": {"agree": 10, "disagree": 0}, "mean_difference": -0.561, "mean_absolute_difference_as_percent_of_the_mean_size": 13.6, "mean_absolute_difference_in_changes_between_members_as_percent_of_their_mean_size": 5.5}, "RPBE against r²SCAN+rVV10": {"on_each_member's_sign": {"agree": 5, "disagree": 0}, "on_each_pair's_order": {"agree": 9, "disagree": 0, "too_close_to_tell": 1}, "mean_difference": 0.548, "mean_absolute_difference_as_percent_of_the_mean_size": 13.3, "mean_absolute_difference_in_changes_between_members_as_percent_of_their_mean_size": 15.6}}}]}